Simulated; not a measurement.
{"formula": "CaWO4", "space_group": "I4_1/a", "property": "the electronic and static permittivities, Born charges and optical vibrations at Γ", "method": {"name": "the dielectric response, starting from the crystal as relaxed in LDA", "program": "our DFT code", "run_in": "LDA", "as_run": ["Our DFT code calculated the response to a field and the vibrations at Γ by perturbation theory in LDA, for the relaxed crystal."], "by_quantity": ["birefringence: LDA, of the electrons alone, at long wavelengths; in size", "refractive index: LDA, of the electrons alone, at long wavelengths"], "in_general": "Perturbation theory gives the electronic permittivity and, except in most magnets, the Born charges. Where it can't take the ground state's functional, another stands in. Harmonic vibrations give the ions' part. Against measurements, r²SCAN's electronic permittivity was typically 5% off (HSE06's 2%), at worst 31% high or 66% low, and the top frequency 3%. Across 120 crystals, r²SCAN's static permittivity was typically 4% off below 20, and 21% above. Our DFT code gives the electrons' response and force constants. A repeat uses VASP. Our own scripts take slopes where runs give only forces or Berry phases, impose symmetry and sum rules, find the modes, and apply Gonze and Lee's formulas."}, "notes": ["Our DFT code calculated the response to a field and the vibrations at Γ by perturbation theory in LDA, for the relaxed crystal."], "values": {"electronic_permittivity": 4.08, "static_permittivity": 12.1, "refractive_index": 2.021, "birefringence": 0.024, "lowest_optical_vibration_at_Γ_in_cm⁻¹": 73, "highest_vibration_at_Γ_without_the_longitudinal_shift_in_cm⁻¹": 917, "highest_vibration_at_Γ_with_the_longitudinal_shift_in_cm⁻¹": 917}, "structure": {"origin_choice": 2, "cell": {"a": 5.152, "c": 11.016}, "sites": [["Ca", "4a", 0, 0.25, 0.125], ["W", "4b", 0, 0.25, 0.625], ["O", "16f", 0.162, 0.0091, 0.7136]], "relaxed_in": "LDA", "starting_structure": "a measured one from the Crystallography Open Database"}, "notes_on_the_results": {"notes": ["Electronic permittivity ε∞, with the ions held: 4.05 in the plane of a and b and 4.15 along c, with a mean of 4.08. Well below the gap and above the vibrations, the mean gives a refractive index of 2.021, and the birefringence is 0.024, with the higher index for a field along c.", "Born charges in e, as means over directions: Ca +2.84, W +4.82, O −1.92 (principal values −3.29, −1.30 and −1.16).", "Static permittivity, with the ions free and the cell held: 12.8 in the plane of a and b and 10.6 along c, with a mean of 12.1. Of the 8.00 that the ions add to the mean, 2.27 comes from the vibration at 215 cm⁻¹ (kinetic energy 79% Ca and 13% W), 2.01 from that at 129 cm⁻¹ (93% O) and 1.54 from that at 236 cm⁻¹ (51% O and 49% Ca). The polar vibrations' mean frequency, weighted by what each adds and taken over inverse squares, is 194 cm⁻¹.", "Optical vibrations at Γ, without the longitudinal shift, run from 73 to 917 cm⁻¹, and number 33. The lowest one's kinetic energy is 83% W and 15% O, and the highest one's 100% O. With the field that a long polar wave brings, the polar vibrations reach 899 cm⁻¹ at most, so the highest frequency is still the 917 of one that isn't polar."]}, "run_times": {"this_calculation": ["Our DFT code, LDA DFPT Γ-point phonons, permittivity and Born charges with their ground state (12 atoms, 75 k-points): 89 s on 16 vCPUs (Intel Xeon)."]}}